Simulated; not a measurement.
{"formula": "Ba2Pd2Al3", "space_group": "C2/m", "property": "plasma frequency and Fermi velocity", "method": {"name": "r²SCAN", "program": "The DFT code and BoltzTraP2 26.3.1", "known_error": "In our tests on 28 metals, its plasma frequencies missed the measured ones by 13% in the median and were mostly too high, most of all in the magnets Fe and FeSn, at 1.7 and 2.6 times the measured."}, "notes": ["BoltzTraP2 interpolated the bands from 2570 irreducible k-points. The sums over the Fermi surface are at 300 K, without spin–orbit coupling. The plasma frequency is Drude's, unscreened. All electrons are taken to have one mean free path λ, which isn't calculated. Correlations that make electrons heavier are left out."], "structure": {"cell": {"a": 12.276, "b": 4.24, "c": 7.863, "beta": 123.33}, "sites": [["Ba", "4i", 0.3683, 0, 0.2393], ["Pd", "4i", 0.3759, 0, 0.7916], ["Al", "2a", 0, 0, 0], ["Al", "4i", 0.1642, 0, 0.428]], "relaxed_in": "r²SCAN", "starting_structure": "a calculated one from the Alexandria database"}, "values": {"plasma_frequency_eV": 3.6, "rms_fermi_velocity_1e5_m_per_s": 4.61, "resistivity_times_mean_free_path_1e-16_ohm_m2": 19.4, "lowest_plasma_frequency_eV": 2.61, "highest_plasma_frequency_eV": 4.62, "resistivity_times_mean_free_path_along_best_axis_1e-16_ohm_m2": 13.4, "resistivity_times_mean_free_path_along_worst_axis_1e-16_ohm_m2": 30.1}, "ground_state": {"method": "r²SCAN", "program": "dft", "energy_above_hull_meV_per_atom": 26, "magnetic_order": "none"}, "notes_on_the_results": {"notes": ["The plasma frequency is 4.62 eV along b, 3.27 at 3° from the normal to the ab plane and 2.61 at 3° from a, with a root mean square of 3.60. On their own k-mesh, these sums have 0.57 states per eV and atom at the Fermi level.", "The resistivity times λ is 13.4 × 10⁻¹⁶ Ω m² along b, 21.3 at 4° from the normal to the ab plane and 30.1 at 4° from a, with a harmonic mean of 19.4."]}, "run_times": {"this_property": ["r²SCAN single point with band energies, 8 runs (7 atoms, 288 k-points): from 9 s (bands at 128 k-points) to 22 s (bands at 1,285 k-points) on 16 vCPUs (AMD EPYC), summing to 1.7 min.", "BoltzTraP2, band interpolation and Boltzmann transport, 4 runs (7 atoms, 5 bands): from 4 s (128 irreducible k-points) to 49 s (2,570 irreducible k-points) on 4 vCPUs (AMD EPYC), summing to 67 s.", "Together these used 32 vCPU-minutes."]}}